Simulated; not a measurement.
{"formula": "PdTi3S6", "space_group": "R-3", "property": "Bader charges", "method": {"name": "r²SCAN, with Bader's analysis of the density", "program": "our DFT code", "known_error": "In our tests on over 100 crystals, our DFT code's and VASP's mean charges of an element differed by 0.01 e in the median, and by about 0.3 e at most, in perchlorates, where our DFT code's match a calculation with all the electrons."}, "notes": ["A Bader charge is not an oxidation state: in a salt it's usually smaller, and in an alloy it also counts how the atoms share the space.", "Our own script averages the atoms' charges, and gives any maximum of the density on a bond between two like atoms of a non-metal or metalloid to those atoms.", "Electrons between the atoms, as in an electride, count as an atom's unless the density has a maximum there."], "values": {"mean_charges_e": {"Pd": 0.41, "Ti": 1.79, "S": -0.96}, "mean_basin_volumes_Å3": {"Pd": 15.7, "Ti": 8.9, "S": 23.1}}, "structure": {"cell": {"a": 5.938, "c": 17.775}, "sites": [["Pd", "3a", 0, 0, 0], ["Ti", "3b", 0, 0, 0.5], ["Ti", "6c", 0, 0, 0.1708], ["S", "18f", 0.0018, 0.335, 0.0868]], "relaxed_in": "r²SCAN", "starting_structure": "a calculated one from the Alexandria database"}, "ground_state": {"method": "r²SCAN", "program": "our DFT code", "energy_above_hull_meV_per_atom": 0, "magnetic_order": "none"}, "run_times": {"this_property": ["Our DFT code, r²SCAN single point with Bader charges (10 atoms, 648 k-points): 11 s on 16 vCPUs (AMD EPYC)."]}}